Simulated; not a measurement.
{"formula": "Tl3CuNb2Se12", "space_group": "P2_1/c", "property": "the gap and the moments in a hybrid functional", "method": {"name": "a hybrid functional, starting from the crystal as relaxed in r²SCAN+rVV10", "program": "dft", "settings": {"hybrid": "PBE0"}, "run_in": "PBE0", "as_run": ["The DFT code calculated the crystal as relaxed in r²SCAN+rVV10, with no atom moved, in PBE0, which has 25% exact exchange at every range, with the rest of exchange and correlation from PBE."], "in_general": "Bands and any moments are made self-consistent in the hybrid from the ground state's magnetic order, with atoms held and without spin–orbit coupling. The less a crystal screens, the more exact exchange it needs. In our tests against 125 nonmagnetic solids' measured gaps, HSE06 was mostly nearer where PBE0 gave under 5 eV, which averaged 0.5 too wide. PBE0 was nearer above. Beyond 6.5 eV both fell short. The DFT code gives the levels and the moments, and our own scripts find the band edges among them.", "caveats": ["Spin–orbit coupling, which is left out, may narrow this gap. In our tests on 202 insulators with thallium, pooled over methods from PBE and r²SCAN to hybrids and G₀W₀, it took 0.15 eV off the gap in the median, and up to 1.0."]}, "notes": ["The DFT code calculated the crystal as relaxed in r²SCAN+rVV10, with no atom moved, in PBE0, which has 25% exact exchange at every range, with the rest of exchange and correlation from PBE."], "structure": {"cell": {"a": 9.583, "b": 13.257, "c": 16.919, "beta": 117.73}, "sites": [["Tl", "4e", 0.1108, 0.0908, 0.2341], ["Tl", "4e", 0.2436, 0.5778, 0.9962], ["Tl", "4e", 0.3287, 0.1175, 0.8513], ["Cu", "4e", 0.1073, 0.188, 0.4279], ["Nb", "4e", 0.216, 0.7251, 0.2212], ["Nb", "4e", 0.4083, 0.2235, 0.5839], ["Se", "4e", 0.0032, 0.6407, 0.6309], ["Se", "4e", 0.0007, 0.1116, 0.0167], ["Se", "4e", 0.0615, 0.7059, 0.7992], ["Se", "4e", 0.0824, 0.564, 0.1585], ["Se", "4e", 0.1276, 0.2285, 0.573], ["Se", "4e", 0.3325, 0.7209, 0.6189], ["Se", "4e", 0.3512, 0.6587, 0.3947], ["Se", "4e", 0.3626, 0.6019, 0.8239], ["Se", "4e", 0.3606, 0.158, 0.4379], ["Se", "4e", 0.394, 0.0834, 0.0632], ["Se", "4e", 0.3895, 0.0662, 0.6698], ["Se", "4e", 0.4964, 0.6784, 0.2456]], "relaxed_in": "r²SCAN+rVV10", "starting_structure": "a measured one from the Crystallography Open Database"}, "values": {"band_gap_by_PBE0_in_eV": 2.33}, "notes_on_the_results": {"notes": ["Band gap (PBE0): 2.33 eV, indirect, from a point near k = (0, 0.33, 0) to Γ. At their nearest, the two edges' k-points lie 0.16 Å⁻¹ apart. The least direct gap is 2.34 eV, at Γ. Spin–orbit coupling, which is left out, may narrow this gap. In our tests on 202 insulators with thallium, pooled over methods from PBE and r²SCAN to hybrids and G₀W₀, it took 0.15 eV off the gap in the median, and up to 1.0. r²SCAN+rVV10's own gap is 1.16 eV, from a point near k = (0, 0.33, 0) to a point near k = (0.5, 0.45, 0), and its least direct gap is 1.18 eV. Here k is in the reciprocal axes of the conventional cell."]}, "run_times": {"this_calculation": ["PBE0 single point with band energies (72 atoms, 2 k-points, bands at 3 k-points): 5.0 min on 32 vCPUs (Intel Xeon)."]}}